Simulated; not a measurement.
{"formula": "Y2MgRu2", "space_group": "C2/c", "property": "magnetic ground state among collinear orders", "method": {"name": "r²SCAN", "program": "dft", "known_error": "On metals with no moment on V to Ni or in an f shell in our tests, it told rightly whether a magnet has a net moment or is an antiferromagnet in 4 of 7, gave moments to 7 of 18 that have no magnetic order, and made weak magnets' moments several times too large. Its competing phases and elements may have used any of our builds. Put on one zero, their energies agreed within 0.13 meV per atom in nine of ten, but about one magnetic run in fifty ended in another state."}, "notes": ["The moments are spins alone, and a site's is that within a sphere whose radius is about 0.4 of its atom's shortest bond."], "caution": "Some of these results are doubtful; see the notes after them.", "values": {"magnetic_order": "ferromagnetic", "kind_of_order_is_decided_in_this_method": false, "net_moment_μB_per_formula_unit": 0.83, "magnetisation_T": 0.091, "site_moments_μB": {"Ru": 0.38}, "spin_polarisation_at_fermi_level_percent": -22, "list_of_orders": [{"order": "parallel spins", "energy_meV_per_magnetic_atom": 0}, {"order": "spins opposed in none of the Ru–Ru pairs at 3.29 Å and all at 4.39 Å", "energy_meV_per_magnetic_atom": 0.6}, {"order": "spins opposed in all of the Ru–Ru pairs at 3.29 Å and 1/3 at 4.39 Å", "energy_meV_per_magnetic_atom": 15.4}, {"order": "spins opposed in all of the Ru–Ru pairs at 3.29 Å and 2/3 at 4.39 Å (0.2 μB on Ru)", "energy_meV_per_magnetic_atom": 16.0}]}, "structure": {"cell": {"a": 9.987, "b": 5.483, "c": 8.108, "beta": 106.42}, "sites": [["Y", "8f", 0.1479, 0.1518, 0.1473], ["Mg", "4e", 0, 0.6379, 0.25], ["Ru", "8f", 0.1432, 0.3455, 0.5106]], "relaxed_in": "r²SCAN", "starting_structure": "a calculated one from the Alexandria database"}, "ground_state": {"method": "r²SCAN", "program": "dft", "energy_above_hull_meV_per_atom": 54}, "notes_on_the_results": {"notes": ["By their coarse meshes of k-points, the list's energies can be several meV off.", "The polarisation is averaged over about 0.1 eV, and is negative since it favours the minority spin.", "Another structure of this formula, one from Alexandria in space group Immm, lies 32 meV per atom below the crystal.", "The magnetic order is undecided, since the lowest states are too close to rank with confidence. One of them has opposed spins and no net moment, and the values are for another. DFT often gives a metal weak moments that the real one lacks, so this one's may not be real.", "This is the lowest state found from 11 collinear starts. The list's distances and energies, per Ru, are from rougher runs with fewer k-points, on the structure relaxed from parallel spins. With the full k-points, and relaxed only where that promised a gain, the best other state lies 1.9 meV per Ru higher. The list leaves out the state without moments, which lies at +17.4.", "The ground state leaves out spin–orbit coupling, which is strong on Ru, and can change or remove the moments, and with them the order and any gap."]}}